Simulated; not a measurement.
{"formula": "SrY2O4", "space_group": "Cmcm", "property": "point defect", "of": {"defect": "N on O's site", "site": ["O", "4a", 0, 0, 0]}, "method": {"name": "HSE06 supercell at one k-point, with the atoms held where r²SCAN left them after a search in PBEsol, and corrected for its size", "program": "VASP 6.6.1, with our DFT code for the band gap and the permittivities, and pydefect 0.10.1 for the correction"}, "notes": ["Each charge's spin was chosen at a k-point that splits degenerate levels, and in PBEsol unless another came close there, so a higher one may be the true one. Only the nearest neighbours are listed, so longer bonds may be left out.", "The remaining notes are on the crystal's structure and ground state.", "The gap in r²SCAN is typically 20 to 30% too narrow, by our tests."], "caution": "Some of these results are doubtful; see the notes after them.", "values": {"host_band_gap_eV": 4.7, "stable_charges": [1, 0, -1], "transition_levels": [{"charges": "+1/0", "above_valence_band_eV": 0.86, "below_conduction_band_eV": 3.84}, {"charges": "0/-1", "above_valence_band_eV": 2.08, "below_conduction_band_eV": 2.62}]}, "structure": {"cell": {"a": 3.363, "b": 11.15, "c": 11.096}, "sites": [["Sr", "4c", 0, 0.1128, 0.25], ["Y", "8f", 0, 0.3669, 0.0727], ["O", "4a", 0, 0, 0], ["O", "4c", 0, 0.4545, 0.25], ["O", "8f", 0, 0.2645, 0.6087]], "relaxed_in": "r²SCAN", "starting_structure": "a calculated one from the Alexandria database"}, "ground_state": {"method": "r²SCAN", "program": "our DFT code", "energy_above_hull_meV_per_atom": 32, "magnetic_order": "none"}, "notes_on_the_results": {"notes": ["Charges from +1 to −1 were calculated, in a supercell of 70 atoms whose images lie 10.1 Å apart. There, at one mean-value k-point, away from Γ, VASP relaxed eleven defect structures with PBEsol, and then, with r²SCAN, the best at each charge that the defect held. A relaxation stops, often at its first step in the second functional, once it is predicted to gain under 4 meV more in the first or 8 meV in the second, and that gain is counted. One that runs out of steps may have up to 50 meV left. The size correction (after Kumagai and Oba) uses a static permittivity of 16.2 to 19.2 by axis. Of three sites it is on the one that is lowest at a charge of −1, by 0.51 and 0.93 eV in PBEsol. Its other charges were started only there, and on another site its levels may differ.", "VASP then ran HSE06 on three of the defect's structures and on the perfect cell, with the atoms held. Those are the states that were stable in r²SCAN or might become so, and the hybrid hasn't tested any other charge. The valence-band top is the perfect cell's highest level, moved by r²SCAN's step from its k-point to the true top, and the gap of 4.7 eV is HSE06's by our DFT code.", "As the Fermi level rises through the gap, the defect's charge goes from +1 to 0, then −1. (+1/0) lies 0.86 eV above the valence-band top and 3.84 eV below the conduction-band bottom. (0/−1) lies 2.08 eV above the valence-band top and 2.62 eV below the conduction-band bottom.", "Counting from the valence-band top, the study from r²SCAN's energies, in the same gap, has (+1/0) at 0.96 eV; (0/−1) at 2.10 eV.", "At a charge of −1, it has 4 Y at 2.34 Å, where O had 4 Y at 2.38 Å. At a charge of 0, with one unpaired electron and 78% of the atoms' spin on one N, it has 4 Y at 2.41 Å, where O had 4 Y at 2.38 Å. At a charge of +1, with two unpaired electrons and 78% of the atoms' spin on one N, it has 4 Y at 2.51 Å, where O had 4 Y at 2.38 Å.", "HSE06 often makes so wide a gap too narrow, by a few tenths of an eV or, in the widest, by over 2 eV, so levels may lie further from one edge or both than is given, and one just inside the true gap may be missed.", "The remaining notes are on the crystal's structure and ground state.", "The crystal lies 32 meV per atom above another structure of this formula, a measured one (COD 2002282) in space group Pnma."], "on_the_method": {"known_error": "Only two deep acceptors' levels were checked, which were 0.06 and 0.13 eV deeper than measured."}}, "run_times": {"this_property": ["Our DFT code, r²SCAN single point (14 atoms, 48 k-points): 9 s on 4 vCPUs (AMD EPYC).", "Our DFT code, HSE06 single point with band energies (14 atoms, 24 k-points, bands at 1 k-point): 30 s on 16 vCPUs (AMD EPYC).", "Our DFT code, r²SCAN single point with band energies (14 atoms, 96 k-points, bands at 4 k-points): 13 s on 4 vCPUs (AMD EPYC).", "Our DFT code, r²SCAN DFPT Γ-point phonons, permittivity and Born charges with their ground state (14 atoms, 48 k-points, further k-points of its own for the field's response): 28 s on 16 vCPUs (AMD EPYC).", "pydefect, finite-size charge corrections, 13 runs: 2 to 3 s each on 4 vCPUs, summing to 34 s.", "Its runs, timed or not, include those on the perfect crystal, and the semilocal search for the defect's structures."]}}